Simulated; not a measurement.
{"formula": "CaNi3", "space_group": "R-3m", "property": "surface energy and work function", "of": {"face": "(0 0 0 1)", "terminations": ["Ni, with Ca at 0.64 Å beneath it as cut", "Ca, with 3 Ni at 1.44 Å beneath it as cut"]}, "method": {"name": "r²SCAN on a slab", "program": "dft", "known_error": "In our r²SCAN tests on four faces of Fe and Ni, work functions were 0.25 to 1.0 eV too low, and Fe's mean surface energy matched measurement; other magnets' are untested."}, "notes": ["The slab was started in the crystal's magnetic order, and no other was tried at the face.", "The surface stress is rough: in our test on one face of a metal, it went from 0.8 to 1.9 N/m with the mesh and the thickness.", "The moments are sizes, for each element's outermost atoms, however deep those lie. Each is within a sphere whose radius is about 0.4 of its atom's shortest bond, so a change in that bond at the face changes the value by that alone.", "The cut breaks 42.4 Ca–Ni (2.93 to 3.07 Å), 14.1 Ca–Ca (3.13 Å) and 14.1 Ni–Ni (2.51 Å) bonds per nm², for the two new faces together.", "The slab's two sides differ, so its energy and stress are their means, and any pair of numbers is in the order of the terminations.", "The slab is bare and stoichiometric. A learned potential (PET-OMat) chose its cut and starting positions, from which r²SCAN relaxed it, with its middle held. A reconstruction may have been missed, and no other thickness was tried.", "The remaining notes are on the crystal's structure and ground state.", "r²SCAN can give a metal moments that are too large, or that the real one lacks, and can choose the wrong order."], "caution": "The crystal's structure or ground state is in some doubt; see the notes after the results.", "structure": {"cell": {"a": 4.95, "c": 24.049}, "sites": [["Ca", "3a", 0, 0, 0], ["Ca", "6c", 0, 0, 0.1402], ["Ni", "3b", 0, 0, 0.5], ["Ni", "6c", 0, 0, 0.3322], ["Ni", "18h", 0.1654, 0.8346, 0.4137]], "relaxed_in": "r²SCAN", "starting_structure": "a calculated one from the Materials Project", "slab": {"atoms": 24, "thickness_A": 16.0, "surface_cell": {"a": 4.95, "b": 4.95, "gamma": 120.0}}}, "values": {"mean_surface_energy_J_per_m2": 1.26, "work_function_eV": [3.27, 2.08], "mean_tensile_surface_stress_averaged_over_directions_N_per_m": 2.4, "outer_atoms_move_out_from_slab_middle_A": [{"Ni": -0.27}, {"Ca": 0.09}], "moment_within_spheres_of_topmost_atoms_μB": [{"Ni": 0.52}, {"Ni": 0.57}], "their_moment_within_spheres_in_the_crystal_μB": [{"Ni": 0.3}, {"Ni": 0.44}]}, "ground_state": {"method": "r²SCAN", "program": "dft", "energy_above_hull_meV_per_atom": 0, "magnetic_order": "ferromagnetic", "kind_of_order_is_decided_in_this_method": false}, "notes_on_the_results": {"notes": ["Another cut of this face gives 1.22 J/m².", "The remaining notes are on the crystal's structure and ground state.", "The magnetic order is undecided, since the lowest states are too close to rank with confidence."]}, "run_times": {"this_property": ["The learned potential PET-OMat, first guess at the structure, which DFT may not use (12 atoms): 13 s on 4 vCPUs (AMD EPYC).", "The learned potential PET-OMat, screening and relaxations of candidate slabs, 3 runs (at most 96 atoms): from 74 s (1 face) to 3.3 min (13 faces) on 16 vCPUs, summing to 6.0 min.", "r²SCAN relaxation in a fixed cell, 2 runs (spin-polarised, cell with vacuum, 4 steps): 42 s (24 atoms, 64 k-points) and 3.1 min (48 atoms, 40 k-points) on 16 vCPUs (AMD EPYC).", "r²SCAN single point, 2 runs (24 atoms, spin-polarised): 5 s (121 k-points, cell with vacuum) and 11 s (693 k-points) on one H100 GPU.", "r²SCAN single point, 4 runs (spin-polarised): from 48 s (12 atoms, 1,089 k-points) to 2.4 min (48 atoms, 77 k-points, cell with vacuum) on 16 vCPUs (AMD EPYC), summing to 7.0 min.", "r²SCAN relaxation in a fixed cell, 3 runs (spin-polarised, cell with vacuum, 4 steps): from 1.8 min (36 atoms, 40 k-points) to 5.7 min (72 atoms, 20 k-points) on 16 vCPUs (AMD EPYC), summing to 12 min.", "r²SCAN single point, 4 runs (spin-polarised): from 1.9 min (36 atoms, 77 k-points, cell with vacuum) to 8.8 min (72 atoms, 42 k-points, cell with vacuum) on 16 vCPUs (AMD EPYC), summing to 18 min.", "Together these used 12 vCPU-hours and 16 s of an H100.", "These runs were for 5 cuts of its faces together."]}}